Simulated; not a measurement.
{"formula": "SrCu2SeS", "space_group": "Cmcm", "property": "band gap", "method": {"name": "HSE06, without phonons or spin–orbit coupling, but for the values that name the coupling", "program": "dft", "known_error": "In our tests on 80 compounds of Cu or Ag, HSE06 missed the measured gap by 0.35 eV on average, and was usually too narrow."}, "notes": ["The change that spin–orbit coupling makes to the gap is from HSE06 made self-consistent with it.", "The remaining notes are on the crystal's structure and ground state.", "r²SCAN puts Cu's and Ag's filled d levels too high, so such a compound's gap is typically 0.6 to 1.1 eV too narrow, and can close."], "caution": "Some of these results are doubtful; see the notes after them.", "structure": {"cell": {"a": 4.042, "b": 12.211, "c": 7.861}, "sites": [["Sr", "4c", 0, 0.4456, 0.25], ["Cu", "8f", 0, 0.1868, 0.0521], ["Se", "4c", 0, 0.728, 0.25], ["S", "4a", 0, 0, 0]], "relaxed_in": "r²SCAN", "starting_structure": "a calculated one from the Alexandria database"}, "values": {"band_gap_eV": 0.24, "gap_type": "direct", "valence_top_at": "Γ", "conduction_bottom_at": "Γ", "least_direct_gap_eV": 0.24, "band_gap_with_spin_orbit_eV": 0.21, "least_direct_gap_with_spin_orbit_eV": 0.21}, "ground_state": {"method": "r²SCAN", "program": "dft", "energy_above_hull_meV_per_atom": 71, "band_gap_eV": 0.0, "magnetic_order": "none"}, "notes_on_the_results": {"notes": ["In so narrow a gap the coupling may have inverted the bands, which this calculation doesn't check."]}, "run_times": {"this_property": ["HSE06 single point with band energies, 6 runs (10 atoms, bands at 4 k-points): from 18 s (48 k-points) to 39 s (96 k-points) on 16 vCPUs (AMD EPYC), summing to 2.9 min.", "HSE06 single point, 2 runs (10 atoms): 16 s (48 k-points) and 19 s (96 k-points) on 16 vCPUs (AMD EPYC).", "r²SCAN+SOC single point with band energies (10 atoms, 144 k-points, with a search for the band edges over many further k-points): 27 s on 16 vCPUs (AMD EPYC).", "HSE06+SOC single point with band energies, 3 runs (10 atoms, 48 k-points): from 83 s (bands at 2 k-points) to 1.7 min (bands at 4 k-points) on 32 vCPUs (AMD EPYC), summing to 4.8 min.", "Together these used 3.6 vCPU-hours."]}}